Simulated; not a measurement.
{"material": "amorphous Si₀.₈Ga₀.₂O₁.₃₈N₀.₃₅ on 4H-SiC", "family": "amorphous insulators on GaN and silicon carbide", "design": {"channel": "4H-SiC", "host": "Si", "guest": "Ga", "share": 0.2, "nitrogen": 0.2}, "what": "one periodic stack of amorphous Si₀.₈Ga₀.₂O₁.₃₈N₀.₃₅ and 4H-SiC(0001), with two interfaces", "formula": "Ga8C120H24N16O64Si152", "method": "Quenched from the melt with the learned potential PET-MAD, and partly relaxed in r²SCAN with the channel's inner planes held. The barriers use this stack's line-up, HSE06 edges for the channel, and dielectric-dependent PBE0 edges for the vibrating glass. The channel is two mirrored halves, whose backs are capped with hydrogen and face each other across a gap.", "check_against_measurements": {"summary": "Barriers for holes were compared with 18 photoemission values from three groups, mostly of simple oxides on GaN. A change of insulator within one group's values was 0.63 eV off, against 1.03 eV for predicting no change, but among the metal oxides alone it was hardly better than predicting no change. Barriers for electrons failed the same check (1.6 eV off, no better than no change), and oxynitrides, the interface's own dipole and the other properties are unchecked.", "properties": {"barrier for holes": {"bar": "missed, with an error in a change of 0.63 eV, where 0.5 was allowed and predicting no change gives 1.03", "least_change_taken_as_resolved": "0.65 eV"}}, "failed": {"barrier for electrons": "an error in a change of 1.63 eV, against a bar of 0.50 and 1.60 for predicting no change"}}, "known_limit": "Against 12 measured cases on GaN and SiC, ten of this method's conduction edges were within about 0.8 eV, as often high as low. MgO's was about 3 eV too low, and that of an oxide of Al and Ti 1.5 eV too high. So a change in the barrier for electrons between insulators was no better than predicting none.", "caveats": ["By our own rule, a cell is partly crystallised if its cations' strongest Bragg peak is over half a perfect crystal's. Glassy ones have 0.15 to 0.4 of it, and some lie between.", "The hybrid's gaps of these glasses can miss those of real films by about 2 eV either way. Silica's is 9.9 eV against a measured 8.9 (Afanas'ev and Stesmans, 2000), and MgO's barriers on GaN are 2.3 eV for holes and 0.1 for electrons, against a measured 1.2 and 2.8 (Supardan and colleagues, 2019)."], "against_photoemission": "This very pair wasn't compared. In the check's SiO₂ on 4H-SiC, the insulator's conduction edge over the channel's valence edge is 0.13 eV above one group's measured value, and the barrier for holes is 0.88 eV above one group's measured value. Nitrogen moves the valence edge, and this design may miss by another amount.", "quench_ps": 13.8, "partly_crystallised": false, "strongest_bragg_peak_of_the_cations": 0.225, "barriers_ev": {"electrons": 2.078, "holes": 1.566}, "r2scan_gap_at_one_k_point_ev": 1.686, "largest_force_left_ev_angstrom": 0.079, "structure_from_learned_potential": {"lattice_angstrom": [[9.228, 5.328, 0.0], [-9.228, 5.328, 0.0], [0.0, 0.0, 45.891]], "sites_fractional": [["Si", 0.9968, 0.4983, 0.597], ["Si", 0.1676, 0.8436, 0.5986], ["Si", 0.0017, 0.0062, 0.5967], ["Si", 0.1704, 0.3382, 0.5951], ["Si", 0.337, 0.6733, 0.5989], ["Si", 0.3329, 0.1738, 0.5958], ["Si", 0.5025, 0.5058, 0.5989], ["Si", 0.6684, 0.8402, 0.597], ["Si", 0.5008, 0.9997, 0.5945], ["Si", 0.6624, 0.3323, 0.5969], ["Si", 0.8417, 0.672, 0.598], ["Si", 0.8394, 0.1709, 0.5963], ["C", 0.1665, 0.6712, 0.5861], ["C", 0.3355, 0.0059, 0.5836], ["C", 0.1675, 0.1709, 0.5822], ["C", 0.3367, 0.5069, 0.584], ["C", 0.5001, 0.8339, 0.5823], ["C", 0.5001, 0.3389, 0.5835], ["C", 0.6715, 0.6715, 0.5856], ["C", 0.8346, 0.0032, 0.5832], ["C", 0.6691, 0.1683, 0.5836], ["C", 0.8315, 0.5007, 0.5839], ["C", 0.0021, 0.8387, 0.5833], ["C", 0.0034, 0.3371, 0.5824], ["Si", 0.1667, 0.6675, 0.5433], ["Si", 0.3331, 0.0006, 0.5421], ["Si", 0.1667, 0.1672, 0.5416], ["Si", 0.3342, 0.5017, 0.5425], ["Si", 0.4996, 0.8326, 0.5417], ["Si", 0.4999, 0.3347, 0.5423], ["Si", 0.6676, 0.6674, 0.5431], ["Si", 0.8334, 0.0003, 0.5421], ["Si", 0.6673, 0.167, 0.5421], ["Si", 0.8328, 0.5002, 0.5425], ["Si", 0.0003, 0.834, 0.5424], ["Si", 0.0006, 0.334, 0.5417], ["C", 0.1667, 0.5, 0.5287], ["C", 0.3333, 0.8333, 0.5287], ["C", 0.1667, 1.0, 0.5287], ["C", 0.3333, 0.3333, 0.5287], ["C", 0.5, 0.6667, 0.5287], ["C", 0.5, 0.1667, 0.5287], ["C", 0.6667, 0.5, 0.5287], ["C", 0.8333, 0.8333, 0.5287], ["C", 0.6667, 1.0, 0.5287], ["C", 0.8333, 0.3333, 0.5287], ["C", 0.0, 0.6667, 0.5287], ["C", 0.0, 0.1667, 0.5287], ["Si", 0.1667, 0.5, 0.4874], ["Si", 0.3333, 0.8333, 0.4874], ["Si", 0.1667, 1.0, 0.4874], ["Si", 0.3333, 0.3333, 0.4874], ["Si", 0.5, 0.6667, 0.4874], ["Si", 0.5, 0.1667, 0.4874], ["Si", 0.6667, 0.5, 0.4874], ["Si", 0.8333, 0.8333, 0.4874], ["Si", 0.6667, 1.0, 0.4874], ["Si", 0.8333, 0.3333, 0.4874], ["Si", 0.0, 0.6667, 0.4874], ["Si", 0.0, 0.1667, 0.4874], ["C", 0.1667, 0.6667, 0.4737], ["C", 0.3333, 0.0, 0.4737], ["C", 0.1667, 0.1667, 0.4737], ["C", 0.3333, 0.5, 0.4737], ["C", 0.5, 0.8333, 0.4737], ["C", 0.5, 0.3333, 0.4737], ["C", 0.6667, 0.6667, 0.4737], ["C", 0.8333, 0.0, 0.4737], ["C", 0.6667, 0.1667, 0.4737], ["C", 0.8333, 0.5, 0.4737], ["C", 0.0, 0.8333, 0.4737], ["C", 0.0, 0.3333, 0.4737], ["Si", 0.1667, 0.6667, 0.4325], ["Si", 0.3333, 0.0, 0.4325], ["Si", 0.1667, 0.1667, 0.4325], ["Si", 0.3333, 0.5, 0.4325], ["Si", 0.5, 0.8333, 0.4325], ["Si", 0.5, 0.3333, 0.4325], ["Si", 0.6667, 0.6667, 0.4325], ["Si", 0.8333, 0.0, 0.4325], ["Si", 0.6667, 0.1667, 0.4325], ["Si", 0.8333, 0.5, 0.4325], ["Si", 0.0, 0.8333, 0.4325], ["Si", 0.0, 0.3333, 0.4325], ["C", 1.0, 0.5, 0.419], ["C", 0.1667, 0.8333, 0.419], ["C", 0.0, 0.0, 0.419], ["C", 0.1667, 0.3333, 0.419], ["C", 0.3333, 0.6667, 0.419], ["C", 0.3333, 0.1667, 0.419], ["C", 0.5, 0.5, 0.419], ["C", 0.6667, 0.8333, 0.419], ["C", 0.5, 1.0, 0.419], ["C", 0.6667, 0.3333, 0.419], ["C", 0.8333, 0.6667, 0.419], ["C", 0.8333, 0.1667, 0.419], ["Si", 1.0, 0.5, 0.3777], ["Si", 0.1667, 0.8333, 0.3777], ["Si", 0.0, 0.0, 0.3777], ["Si", 0.1667, 0.3333, 0.3777], ["Si", 0.3333, 0.6667, 0.3777], ["Si", 0.3333, 0.1667, 0.3777], ["Si", 0.5, 0.5, 0.3777], ["Si", 0.6667, 0.8333, 0.3777], ["Si", 0.5, 1.0, 0.3777], ["Si", 0.6667, 0.3333, 0.3777], ["Si", 0.8333, 0.6667, 0.3777], ["Si", 0.8333, 0.1667, 0.3777], ["C", 0.1667, 0.6667, 0.3639], ["C", 0.3333, 0.0, 0.3639], ["C", 0.1667, 0.1667, 0.3639], ["C", 0.3333, 0.5, 0.3639], ["C", 0.5, 0.8333, 0.3639], ["C", 0.5, 0.3333, 0.3639], ["C", 0.6667, 0.6667, 0.3639], ["C", 0.8333, 0.0, 0.3639], ["C", 0.6667, 0.1667, 0.3639], ["C", 0.8333, 0.5, 0.3639], ["C", 0.0, 0.8333, 0.3639], ["C", 0.0, 0.3333, 0.3639], ["H", 0.1667, 0.6667, 0.3406], ["H", 0.3333, 0.0, 0.3406], ["H", 0.1667, 0.1667, 0.3406], ["H", 0.3333, 0.5, 0.3406], ["H", 0.5, 0.8333, 0.3406], ["H", 0.5, 0.3333, 0.3406], ["H", 0.6667, 0.6667, 0.3406], ["H", 0.8333, 0.0, 0.3406], ["H", 0.6667, 0.1667, 0.3406], ["H", 0.8333, 0.5, 0.3406], ["H", 0.0, 0.8333, 0.3406], ["H", 0.0, 0.3333, 0.3406], ["Si", 0.9962, 0.5026, 0.0021], ["Si", 0.1666, 0.8351, 0.0004], ["Si", 0.9992, 0.0024, 0.0015], ["Si", 0.1691, 0.3339, 0.9984], ["Si", 0.3307, 0.675, 0.9963], ["Si", 0.3365, 0.1644, 0.9991], ["Si", 0.4954, 0.4961, 0.9991], ["Si", 0.666, 0.8328, 0.0009], ["Si", 0.5056, 0.0044, 0.0], ["Si", 0.6669, 0.3338, 0.0003], ["Si", 0.832, 0.6694, 0.9993], ["Si", 0.8361, 0.1705, 0.9996], ["C", 0.1661, 0.6678, 0.0137], ["C", 0.3347, 0.9995, 0.0136], ["C", 0.1681, 0.1672, 0.0132], ["C", 0.3318, 0.5049, 0.0113], ["C", 0.4994, 0.8333, 0.0126], ["C", 0.4999, 0.3333, 0.0138], ["C", 0.6641, 0.6641, 0.0128], ["C", 0.8327, 0.0019, 0.014], ["C", 0.6711, 0.17, 0.0142], ["C", 0.8308, 0.5038, 0.0143], ["C", 0.9986, 0.8355, 0.0136], ["C", 0.0033, 0.3367, 0.0131], ["Si", 0.1674, 0.6668, 0.0548], ["Si", 0.3337, 0.0003, 0.0547], ["Si", 0.1671, 0.1668, 0.0547], ["Si", 0.3326, 0.5013, 0.0538], ["Si", 0.4993, 0.8327, 0.0544], ["Si", 0.5, 0.3332, 0.0547], ["Si", 0.6661, 0.6653, 0.0546], ["Si", 0.8331, 0.0007, 0.0551], ["Si", 0.6676, 0.1672, 0.055], ["Si", 0.8324, 0.501, 0.0552], ["Si", 0.9998, 0.8338, 0.055], ["Si", 0.0011, 0.3341, 0.0547], ["C", 0.1667, 0.5, 0.0685], ["C", 0.3333, 0.8333, 0.0685], ["C", 0.1667, 1.0, 0.0685], ["C", 0.3333, 0.3333, 0.0685], ["C", 0.5, 0.6667, 0.0685], ["C", 0.5, 0.1667, 0.0685], ["C", 0.6667, 0.5, 0.0685], ["C", 0.8333, 0.8333, 0.0685], ["C", 0.6667, 1.0, 0.0685], ["C", 0.8333, 0.3333, 0.0685], ["C", 0.0, 0.6667, 0.0685], ["C", 0.0, 0.1667, 0.0685], ["Si", 0.1667, 0.5, 0.1097], ["Si", 0.3333, 0.8333, 0.1097], ["Si", 0.1667, 1.0, 0.1097], ["Si", 0.3333, 0.3333, 0.1097], ["Si", 0.5, 0.6667, 0.1097], ["Si", 0.5, 0.1667, 0.1097], ["Si", 0.6667, 0.5, 0.1097], ["Si", 0.8333, 0.8333, 0.1097], ["Si", 0.6667, 1.0, 0.1097], ["Si", 0.8333, 0.3333, 0.1097], ["Si", 0.0, 0.6667, 0.1097], ["Si", 0.0, 0.1667, 0.1097], ["C", 0.1667, 0.6667, 0.1235], ["C", 0.3333, 0.0, 0.1235], ["C", 0.1667, 0.1667, 0.1235], ["C", 0.3333, 0.5, 0.1235], ["C", 0.5, 0.8333, 0.1235], ["C", 0.5, 0.3333, 0.1235], ["C", 0.6667, 0.6667, 0.1235], ["C", 0.8333, 0.0, 0.1235], ["C", 0.6667, 0.1667, 0.1235], ["C", 0.8333, 0.5, 0.1235], ["C", 0.0, 0.8333, 0.1235], ["C", 0.0, 0.3333, 0.1235], ["Si", 0.1667, 0.6667, 0.1646], ["Si", 0.3333, 0.0, 0.1646], ["Si", 0.1667, 0.1667, 0.1646], ["Si", 0.3333, 0.5, 0.1646], ["Si", 0.5, 0.8333, 0.1646], ["Si", 0.5, 0.3333, 0.1646], ["Si", 0.6667, 0.6667, 0.1646], ["Si", 0.8333, 0.0, 0.1646], ["Si", 0.6667, 0.1667, 0.1646], ["Si", 0.8333, 0.5, 0.1646], ["Si", 0.0, 0.8333, 0.1646], ["Si", 0.0, 0.3333, 0.1646], ["C", 1.0, 0.5, 0.1782], ["C", 0.1667, 0.8333, 0.1782], ["C", 0.0, 0.0, 0.1782], ["C", 0.1667, 0.3333, 0.1782], ["C", 0.3333, 0.6667, 0.1782], ["C", 0.3333, 0.1667, 0.1782], ["C", 0.5, 0.5, 0.1782], ["C", 0.6667, 0.8333, 0.1782], ["C", 0.5, 1.0, 0.1782], ["C", 0.6667, 0.3333, 0.1782], ["C", 0.8333, 0.6667, 0.1782], ["C", 0.8333, 0.1667, 0.1782], ["Si", 1.0, 0.5, 0.2195], ["Si", 0.1667, 0.8333, 0.2195], ["Si", 0.0, 0.0, 0.2195], ["Si", 0.1667, 0.3333, 0.2195], ["Si", 0.3333, 0.6667, 0.2195], ["Si", 0.3333, 0.1667, 0.2195], ["Si", 0.5, 0.5, 0.2195], ["Si", 0.6667, 0.8333, 0.2195], ["Si", 0.5, 1.0, 0.2195], ["Si", 0.6667, 0.3333, 0.2195], ["Si", 0.8333, 0.6667, 0.2195], ["Si", 0.8333, 0.1667, 0.2195], ["C", 0.1667, 0.6667, 0.2332], ["C", 0.3333, 0.0, 0.2332], ["C", 0.1667, 0.1667, 0.2332], ["C", 0.3333, 0.5, 0.2332], ["C", 0.5, 0.8333, 0.2332], ["C", 0.5, 0.3333, 0.2332], ["C", 0.6667, 0.6667, 0.2332], ["C", 0.8333, 0.0, 0.2332], ["C", 0.6667, 0.1667, 0.2332], ["C", 0.8333, 0.5, 0.2332], ["C", 0.0, 0.8333, 0.2332], ["C", 0.0, 0.3333, 0.2332], ["H", 0.1667, 0.6667, 0.2565], ["H", 0.3333, 0.0, 0.2565], ["H", 0.1667, 0.1667, 0.2565], ["H", 0.3333, 0.5, 0.2565], ["H", 0.5, 0.8333, 0.2565], ["H", 0.5, 0.3333, 0.2565], ["H", 0.6667, 0.6667, 0.2565], ["H", 0.8333, 0.0, 0.2565], ["H", 0.6667, 0.1667, 0.2565], ["H", 0.8333, 0.5, 0.2565], ["H", 0.0, 0.8333, 0.2565], ["H", 0.0, 0.3333, 0.2565], ["N", 0.167, 0.8729, 0.6359], ["Si", 0.514, 0.8484, 0.6483], ["O", 0.7179, 0.0768, 0.8988], ["O", 0.8081, 0.8756, 0.916], ["O", 0.8226, 0.2567, 0.7605], ["O", 0.9477, 0.4625, 0.7177], ["O", 0.0546, 0.8324, 0.7806], ["O", 0.6393, 0.3104, 0.6318], ["N", 0.3601, 0.4455, 0.6879], ["O", 0.6682, 0.2058, 0.8534], ["O", 0.5738, 0.0789, 0.7308], ["N", 0.3417, 0.9284, 0.9174], ["O", 0.1485, 0.6877, 0.8124], ["Si", 0.3419, 0.319, 0.9486], ["O", 0.9155, 0.9719, 0.7784], ["Si", 0.7882, 0.8459, 0.844], ["O", 0.6817, 0.9652, 0.7615], ["O", 0.484, 0.9739, 0.6308], ["Si", 0.5604, 0.5565, 0.8582], ["O", 0.0456, 0.3654, 0.6753], ["O", 0.238, 0.5618, 0.8421], ["Si", 0.1755, 0.6755, 0.8468], ["O", 0.9342, 0.8697, 0.8277], ["O", 0.4923, 0.5066, 0.6345], ["Si", 0.2544, 0.3067, 0.7111], ["Si", 0.028, 0.9502, 0.799], ["Si", 0.6314, 0.2855, 0.6672], ["O", 0.5315, 0.5505, 0.8227], ["O", 0.8747, 0.6798, 0.6334], ["N", 0.0869, 0.6502, 0.9204], ["O", 0.6683, 0.7071, 0.6828], ["Si", 0.8241, 0.8372, 0.949], ["Ga", 0.308, 0.1955, 0.8364], ["O", 0.3208, 0.1732, 0.6322], ["Ga", 0.1524, 0.1677, 0.652], ["O", 0.7988, 0.3641, 0.81], ["O", 0.2905, 0.0063, 0.7514], ["Si", 0.9144, 0.5804, 0.7329], ["O", 0.8172, 0.8729, 0.7273], ["Si", 0.01, 0.7742, 0.6558], ["N", 0.346, 0.1719, 0.962], ["Si", 0.2221, 0.6257, 0.7902], ["O", 0.6752, 0.3303, 0.965], ["Si", 0.1776, 0.7285, 0.7014], ["O", 0.251, 0.3219, 0.8527], ["O", 0.1687, 0.1605, 0.6904], ["Si", 0.0793, 0.4358, 0.708], ["Si", 0.1818, 0.8436, 0.7604], ["N", 0.1881, 0.1072, 0.8032], ["Si", 0.6662, 0.1062, 0.7619], ["O", 0.0228, 0.5756, 0.8642], ["Si", 0.5485, 0.684, 0.8025], ["O", 0.3219, 0.7003, 0.9604], ["O", 0.9728, 0.0011, 0.963], ["Si", 0.266, 0.4671, 0.8664], ["O", 0.0806, 0.7395, 0.73], ["O", 0.9731, 0.4691, 0.6322], ["O", 0.5946, 0.1139, 0.7927], ["O", 0.336, 0.2853, 0.7388], ["Ga", 0.2889, 0.1606, 0.7684], ["O", 0.9676, 0.51, 0.9661], ["O", 0.0765, 0.4655, 0.782], ["O", 0.8787, 0.5308, 0.7658], ["Si", 0.0304, 0.5073, 0.8954], ["Si", 0.4917, 0.0061, 0.7006], ["N", 0.284, 0.8385, 0.8585], ["Ga", 0.3417, 0.0242, 0.6509], ["O", 0.6447, 0.422, 0.6832], ["O", 0.6852, 0.826, 0.9655], ["O", 0.8602, 0.1867, 0.6318], ["O", 0.0063, 0.0224, 0.6318], ["O", 0.1563, 0.4589, 0.893], ["Si", 0.835, 0.0224, 0.898], ["N", 0.3612, 0.6871, 0.6374], ["O", 0.8123, 0.6302, 0.7184], ["Si", 0.7054, 0.2211, 0.8887], ["O", 0.0601, 0.6786, 0.6757], ["Si", 0.2515, 0.7786, 0.9384], ["O", 0.7783, 0.2816, 0.6744], ["O", 0.6564, 0.8288, 0.8225], ["N", 0.3363, 0.1222, 0.8727], ["O", 0.4934, 0.2575, 0.8175], ["Si", 0.6326, 0.2355, 0.8195], ["Ga", 0.5508, 0.5163, 0.6771], ["Si", 0.9974, 0.6677, 0.9499], ["O", 0.3156, 0.8854, 0.7009], ["N", 0.1727, 0.3041, 0.96], ["Ga", 0.4553, 0.1021, 0.94], ["O", 0.1809, 0.3381, 0.6316], ["Ga", 0.3183, 0.507, 0.6537], ["O", 0.13, 0.3402, 0.7257], ["Si", 0.9128, 0.3265, 0.6531], ["O", 0.7197, 0.698, 0.8631], ["N", 0.8644, 0.1885, 0.9622], ["Si", 0.7668, 0.8775, 0.7604], ["Si", 0.3166, 0.9594, 0.8823], ["O", 0.4686, 0.4712, 0.9637], ["O", 0.3726, 0.3256, 0.9141], ["O", 0.5453, 0.9071, 0.6816], ["Si", 0.4599, 0.2745, 0.8915], ["O", 0.5571, 0.4115, 0.8699], ["N", 0.8527, 0.6958, 0.9594], ["Si", 0.812, 0.7674, 0.7018], ["O", 0.8475, 0.9874, 0.8645], ["O", 0.2159, 0.6027, 0.7058], ["Ga", 0.8189, 0.3236, 0.9441], ["O", 0.9556, 0.8456, 0.6806], ["O", 0.5167, 0.0114, 0.9654], ["Si", 0.0051, 0.1752, 0.9479], ["O", 0.9869, 0.145, 0.9134], ["N", 0.862, 0.3659, 0.9042], ["O", 0.385, 0.6457, 0.7929], ["N", 0.5698, 0.2235, 0.9086], ["N", 0.4843, 0.1279, 0.6779], ["O", 0.2577, 0.7466, 0.7642], ["N", 0.1491, 0.8141, 0.9637], ["Si", 0.8992, 0.4024, 0.7812], ["O", 0.6564, 0.8611, 0.6323], ["O", 0.4372, 0.5723, 0.8758], ["O", 0.6506, 0.7163, 0.7733]]}, "structure_after_r2scan": {"lattice_angstrom": [[9.228, 5.328, 0.0], [-9.228, 5.328, 0.0], [0.0, 0.0, 45.891]], "sites_fractional": [["Si", 0.9951, 0.4945, 0.5972], ["Si", 0.166, 0.8397, 0.5989], ["Si", 0.0002, 0.0028, 0.5969], ["Si", 0.1694, 0.3347, 0.5952], ["Si", 0.3358, 0.6693, 0.599], ["Si", 0.3323, 0.1702, 0.5961], ["Si", 0.5017, 0.5021, 0.599], ["Si", 0.6674, 0.8373, 0.5971], ["Si", 0.5, 0.9966, 0.5948], ["Si", 0.6612, 0.3286, 0.5971], ["Si", 0.8406, 0.6689, 0.5981], ["Si", 0.8381, 0.1678, 0.5962], ["C", 0.1652, 0.6677, 0.5862], ["C", 0.3346, 0.0026, 0.5837], ["C", 0.1668, 0.1678, 0.5824], ["C", 0.3358, 0.5035, 0.584], ["C", 0.4992, 0.8313, 0.5823], ["C", 0.4994, 0.3357, 0.5836], ["C", 0.6705, 0.6689, 0.5858], ["C", 0.8334, 0.0003, 0.5831], ["C", 0.668, 0.1654, 0.5836], ["C", 0.8302, 0.4976, 0.584], ["C", 0.0009, 0.8358, 0.5833], ["C", 0.0027, 0.3345, 0.5824], ["Si", 0.1664, 0.6668, 0.5434], ["Si", 0.333, 0.0001, 0.5423], ["Si", 0.1666, 0.1667, 0.5418], ["Si", 0.3341, 0.5011, 0.5426], ["Si", 0.4995, 0.8322, 0.5419], ["Si", 0.4998, 0.3342, 0.5424], ["Si", 0.6675, 0.6669, 0.5432], ["Si", 0.8332, 0.9997, 0.5422], ["Si", 0.6671, 0.1664, 0.5422], ["Si", 0.8324, 0.4995, 0.5426], ["Si", 0.0001, 0.8336, 0.5425], ["Si", 0.0006, 0.3336, 0.5418], ["C", 0.1667, 0.5, 0.5287], ["C", 0.3333, 0.8333, 0.5287], ["C", 0.1667, 1.0, 0.5287], ["C", 0.3333, 0.3333, 0.5287], ["C", 0.5, 0.6667, 0.5287], ["C", 0.5, 0.1667, 0.5287], ["C", 0.6667, 0.5, 0.5287], ["C", 0.8333, 0.8333, 0.5287], ["C", 0.6667, 1.0, 0.5287], ["C", 0.8333, 0.3333, 0.5287], ["C", 0.0, 0.6667, 0.5287], ["C", 0.0, 0.1667, 0.5287], ["Si", 0.1667, 0.5, 0.4874], ["Si", 0.3333, 0.8333, 0.4874], ["Si", 0.1667, 1.0, 0.4874], ["Si", 0.3333, 0.3333, 0.4874], ["Si", 0.5, 0.6667, 0.4874], ["Si", 0.5, 0.1667, 0.4874], ["Si", 0.6667, 0.5, 0.4874], ["Si", 0.8333, 0.8333, 0.4874], ["Si", 0.6667, 1.0, 0.4874], ["Si", 0.8333, 0.3333, 0.4874], ["Si", 0.0, 0.6667, 0.4874], ["Si", 0.0, 0.1667, 0.4874], ["C", 0.1667, 0.6667, 0.4737], ["C", 0.3333, 0.0, 0.4737], ["C", 0.1667, 0.1667, 0.4737], ["C", 0.3333, 0.5, 0.4737], ["C", 0.5, 0.8333, 0.4737], ["C", 0.5, 0.3333, 0.4737], ["C", 0.6667, 0.6667, 0.4737], ["C", 0.8333, 0.0, 0.4737], ["C", 0.6667, 0.1667, 0.4737], ["C", 0.8333, 0.5, 0.4737], ["C", 0.0, 0.8333, 0.4737], ["C", 0.0, 0.3333, 0.4737], ["Si", 0.1667, 0.6667, 0.4325], ["Si", 0.3333, 0.0, 0.4325], ["Si", 0.1667, 0.1667, 0.4325], ["Si", 0.3333, 0.5, 0.4325], ["Si", 0.5, 0.8333, 0.4325], ["Si", 0.5, 0.3333, 0.4325], ["Si", 0.6667, 0.6667, 0.4325], ["Si", 0.8333, 0.0, 0.4325], ["Si", 0.6667, 0.1667, 0.4325], ["Si", 0.8333, 0.5, 0.4325], ["Si", 0.0, 0.8333, 0.4325], ["Si", 0.0, 0.3333, 0.4325], ["C", 1.0, 0.5, 0.419], ["C", 0.1667, 0.8333, 0.419], ["C", 0.0, 0.0, 0.419], ["C", 0.1667, 0.3333, 0.419], ["C", 0.3333, 0.6667, 0.419], ["C", 0.3333, 0.1667, 0.419], ["C", 0.5, 0.5, 0.419], ["C", 0.6667, 0.8333, 0.419], ["C", 0.5, 1.0, 0.419], ["C", 0.6667, 0.3333, 0.419], ["C", 0.8333, 0.6667, 0.419], ["C", 0.8333, 0.1667, 0.419], ["Si", 1.0, 0.5, 0.3777], ["Si", 0.1667, 0.8333, 0.3777], ["Si", 0.0, 0.0, 0.3777], ["Si", 0.1667, 0.3333, 0.3777], ["Si", 0.3333, 0.6667, 0.3777], ["Si", 0.3333, 0.1667, 0.3777], ["Si", 0.5, 0.5, 0.3777], ["Si", 0.6667, 0.8333, 0.3777], ["Si", 0.5, 1.0, 0.3777], ["Si", 0.6667, 0.3333, 0.3777], ["Si", 0.8333, 0.6667, 0.3777], ["Si", 0.8333, 0.1667, 0.3777], ["C", 0.1667, 0.6667, 0.3639], ["C", 0.3333, 0.0, 0.3639], ["C", 0.1667, 0.1667, 0.3639], ["C", 0.3333, 0.5, 0.3639], ["C", 0.5, 0.8333, 0.3639], ["C", 0.5, 0.3333, 0.3639], ["C", 0.6667, 0.6667, 0.3639], ["C", 0.8333, 0.0, 0.3639], ["C", 0.6667, 0.1667, 0.3639], ["C", 0.8333, 0.5, 0.3639], ["C", 0.0, 0.8333, 0.3639], ["C", 0.0, 0.3333, 0.3639], ["H", 0.1667, 0.6667, 0.3406], ["H", 0.3333, 0.0, 0.3406], ["H", 0.1667, 0.1667, 0.3406], ["H", 0.3333, 0.5, 0.3406], ["H", 0.5, 0.8333, 0.3406], ["H", 0.5, 0.3333, 0.3406], ["H", 0.6667, 0.6667, 0.3406], ["H", 0.8333, 0.0, 0.3406], ["H", 0.6667, 0.1667, 0.3406], ["H", 0.8333, 0.5, 0.3406], ["H", 0.0, 0.8333, 0.3406], ["H", 0.0, 0.3333, 0.3406], ["Si", 0.995, 0.4991, 0.0023], ["Si", 0.165, 0.8309, 0.0003], ["Si", 0.9977, 0.9988, 0.0016], ["Si", 0.1674, 0.33, 0.9983], ["Si", 0.3295, 0.6707, 0.9968], ["Si", 0.3351, 0.1607, 0.9993], ["Si", 0.4936, 0.4921, 0.999], ["Si", 0.6648, 0.8297, 0.001], ["Si", 0.5043, 0.0011, 0.0002], ["Si", 0.6658, 0.3308, 0.0004], ["Si", 0.8307, 0.6655, 0.9996], ["Si", 0.8347, 0.1669, 0.9998], ["C", 0.1649, 0.6646, 0.014], ["C", 0.3333, 0.9959, 0.0136], ["C", 0.1666, 0.1641, 0.0133], ["C", 0.3306, 0.5016, 0.0114], ["C", 0.4986, 0.8304, 0.0128], ["C", 0.4989, 0.3305, 0.0139], ["C", 0.6623, 0.6606, 0.0129], ["C", 0.8317, 0.9987, 0.0142], ["C", 0.6696, 0.1669, 0.0143], ["C", 0.8299, 0.5007, 0.0146], ["C", 0.9978, 0.8327, 0.0135], ["C", 0.0022, 0.334, 0.0132], ["Si", 0.1671, 0.6662, 0.0548], ["Si", 0.3333, 0.9994, 0.0546], ["Si", 0.1668, 0.1661, 0.0547], ["Si", 0.3322, 0.5006, 0.0538], ["Si", 0.4992, 0.8322, 0.0544], ["Si", 0.5, 0.3328, 0.0547], ["Si", 0.6656, 0.6644, 0.0546], ["Si", 0.8327, 0.0002, 0.0551], ["Si", 0.6674, 0.1667, 0.0549], ["Si", 0.832, 0.5005, 0.0553], ["Si", 0.9997, 0.8333, 0.0549], ["Si", 0.0011, 0.3337, 0.0547], ["C", 0.1667, 0.5, 0.0685], ["C", 0.3333, 0.8333, 0.0685], ["C", 0.1667, 1.0, 0.0685], ["C", 0.3333, 0.3333, 0.0685], ["C", 0.5, 0.6667, 0.0685], ["C", 0.5, 0.1667, 0.0685], ["C", 0.6667, 0.5, 0.0685], ["C", 0.8333, 0.8333, 0.0685], ["C", 0.6667, 1.0, 0.0685], ["C", 0.8333, 0.3333, 0.0685], ["C", 0.0, 0.6667, 0.0685], ["C", 0.0, 0.1667, 0.0685], ["Si", 0.1667, 0.5, 0.1097], ["Si", 0.3333, 0.8333, 0.1097], ["Si", 0.1667, 1.0, 0.1097], ["Si", 0.3333, 0.3333, 0.1097], ["Si", 0.5, 0.6667, 0.1097], ["Si", 0.5, 0.1667, 0.1097], ["Si", 0.6667, 0.5, 0.1097], ["Si", 0.8333, 0.8333, 0.1097], ["Si", 0.6667, 1.0, 0.1097], ["Si", 0.8333, 0.3333, 0.1097], ["Si", 0.0, 0.6667, 0.1097], ["Si", 0.0, 0.1667, 0.1097], ["C", 0.1667, 0.6667, 0.1235], ["C", 0.3333, 0.0, 0.1235], ["C", 0.1667, 0.1667, 0.1235], ["C", 0.3333, 0.5, 0.1235], ["C", 0.5, 0.8333, 0.1235], ["C", 0.5, 0.3333, 0.1235], ["C", 0.6667, 0.6667, 0.1235], ["C", 0.8333, 0.0, 0.1235], ["C", 0.6667, 0.1667, 0.1235], ["C", 0.8333, 0.5, 0.1235], ["C", 0.0, 0.8333, 0.1235], ["C", 0.0, 0.3333, 0.1235], ["Si", 0.1667, 0.6667, 0.1646], ["Si", 0.3333, 0.0, 0.1646], ["Si", 0.1667, 0.1667, 0.1646], ["Si", 0.3333, 0.5, 0.1646], ["Si", 0.5, 0.8333, 0.1646], ["Si", 0.5, 0.3333, 0.1646], ["Si", 0.6667, 0.6667, 0.1646], ["Si", 0.8333, 0.0, 0.1646], ["Si", 0.6667, 0.1667, 0.1646], ["Si", 0.8333, 0.5, 0.1646], ["Si", 0.0, 0.8333, 0.1646], ["Si", 0.0, 0.3333, 0.1646], ["C", 1.0, 0.5, 0.1782], ["C", 0.1667, 0.8333, 0.1782], ["C", 0.0, 0.0, 0.1782], ["C", 0.1667, 0.3333, 0.1782], ["C", 0.3333, 0.6667, 0.1782], ["C", 0.3333, 0.1667, 0.1782], ["C", 0.5, 0.5, 0.1782], ["C", 0.6667, 0.8333, 0.1782], ["C", 0.5, 1.0, 0.1782], ["C", 0.6667, 0.3333, 0.1782], ["C", 0.8333, 0.6667, 0.1782], ["C", 0.8333, 0.1667, 0.1782], ["Si", 1.0, 0.5, 0.2195], ["Si", 0.1667, 0.8333, 0.2195], ["Si", 0.0, 0.0, 0.2195], ["Si", 0.1667, 0.3333, 0.2195], ["Si", 0.3333, 0.6667, 0.2195], ["Si", 0.3333, 0.1667, 0.2195], ["Si", 0.5, 0.5, 0.2195], ["Si", 0.6667, 0.8333, 0.2195], ["Si", 0.5, 1.0, 0.2195], ["Si", 0.6667, 0.3333, 0.2195], ["Si", 0.8333, 0.6667, 0.2195], ["Si", 0.8333, 0.1667, 0.2195], ["C", 0.1667, 0.6667, 0.2332], ["C", 0.3333, 0.0, 0.2332], ["C", 0.1667, 0.1667, 0.2332], ["C", 0.3333, 0.5, 0.2332], ["C", 0.5, 0.8333, 0.2332], ["C", 0.5, 0.3333, 0.2332], ["C", 0.6667, 0.6667, 0.2332], ["C", 0.8333, 0.0, 0.2332], ["C", 0.6667, 0.1667, 0.2332], ["C", 0.8333, 0.5, 0.2332], ["C", 0.0, 0.8333, 0.2332], ["C", 0.0, 0.3333, 0.2332], ["H", 0.1667, 0.6667, 0.2565], ["H", 0.3333, 0.0, 0.2565], ["H", 0.1667, 0.1667, 0.2565], ["H", 0.3333, 0.5, 0.2565], ["H", 0.5, 0.8333, 0.2565], ["H", 0.5, 0.3333, 0.2565], ["H", 0.6667, 0.6667, 0.2565], ["H", 0.8333, 0.0, 0.2565], ["H", 0.6667, 0.1667, 0.2565], ["H", 0.8333, 0.5, 0.2565], ["H", 0.0, 0.8333, 0.2565], ["H", 0.0, 0.3333, 0.2565], ["N", 0.1648, 0.8677, 0.6363], ["Si", 0.5119, 0.842, 0.6484], ["O", 0.7141, 0.0655, 0.8993], ["O", 0.8039, 0.8657, 0.9161], ["O", 0.8168, 0.2409, 0.7609], ["O", 0.9456, 0.4497, 0.718], ["O", 0.0467, 0.8141, 0.7807], ["O", 0.6345, 0.3018, 0.6318], ["N", 0.3567, 0.4338, 0.6877], ["O", 0.6637, 0.1919, 0.854], ["O", 0.5681, 0.0643, 0.7315], ["N", 0.3384, 0.9178, 0.918], ["O", 0.1488, 0.6765, 0.8126], ["Si", 0.3386, 0.3117, 0.9484], ["O", 0.9099, 0.9554, 0.7788], ["Si", 0.7826, 0.8306, 0.8443], ["O", 0.6756, 0.9485, 0.7618], ["O", 0.4815, 0.9676, 0.631], ["Si", 0.5548, 0.5419, 0.8585], ["O", 0.043, 0.3554, 0.6751], ["O", 0.2321, 0.5451, 0.8418], ["Si", 0.1713, 0.6597, 0.8469], ["O", 0.9271, 0.8516, 0.828], ["O", 0.4902, 0.5002, 0.6346], ["Si", 0.251, 0.2943, 0.711], ["Si", 0.0215, 0.9326, 0.7993], ["Si", 0.6288, 0.2766, 0.6672], ["O", 0.5273, 0.535, 0.823], ["O", 0.874, 0.6747, 0.6333], ["N", 0.0836, 0.638, 0.9206], ["O", 0.6653, 0.6951, 0.6829], ["Si", 0.8213, 0.83, 0.9491], ["Ga", 0.3032, 0.1792, 0.8366], ["O", 0.3198, 0.1672, 0.6325], ["Ga", 0.1512, 0.1627, 0.6518], ["O", 0.7934, 0.3489, 0.8103], ["O", 0.2867, 0.9883, 0.7526], ["Si", 0.9107, 0.5664, 0.7332], ["O", 0.8123, 0.8579, 0.7278], ["Si", 0.0079, 0.7672, 0.656], ["N", 0.3433, 0.1654, 0.9622], ["Si", 0.2173, 0.6082, 0.7906], ["O", 0.6747, 0.3273, 0.9652], ["Si", 0.1732, 0.7183, 0.7014], ["O", 0.2462, 0.306, 0.8529], ["O", 0.1672, 0.1494, 0.69], ["Si", 0.0779, 0.4256, 0.7079], ["Si", 0.176, 0.8254, 0.7612], ["N", 0.1824, 0.0887, 0.8037], ["Si", 0.661, 0.09, 0.7626], ["O", 0.0174, 0.5596, 0.8639], ["Si", 0.5443, 0.6681, 0.8027], ["O", 0.3195, 0.6921, 0.9608], ["O", 0.9699, 0.995, 0.963], ["Si", 0.2599, 0.4511, 0.8663], ["O", 0.0764, 0.7258, 0.7301], ["O", 0.9707, 0.4622, 0.6323], ["O", 0.5917, 0.0961, 0.7937], ["O", 0.327, 0.2666, 0.7389], ["Ga", 0.2813, 0.1427, 0.7687], ["O", 0.9646, 0.5034, 0.9665], ["O", 0.0711, 0.4475, 0.7831], ["O", 0.8755, 0.5153, 0.7661], ["Si", 0.0262, 0.4952, 0.8954], ["Si", 0.4873, 0.9958, 0.7011], ["N", 0.2775, 0.819, 0.8603], ["Ga", 0.339, 0.0175, 0.6516], ["O", 0.6427, 0.4133, 0.6832], ["O", 0.6847, 0.8219, 0.9658], ["O", 0.8593, 0.181, 0.6316], ["O", 0.0045, 0.0172, 0.6319], ["O", 0.1509, 0.4449, 0.8928], ["Si", 0.8312, 0.0114, 0.8978], ["N", 0.3611, 0.6808, 0.6374], ["O", 0.8091, 0.6169, 0.7188], ["Si", 0.7011, 0.2096, 0.8892], ["O", 0.0565, 0.6693, 0.6756], ["Si", 0.2478, 0.7672, 0.9387], ["O", 0.7761, 0.2736, 0.6742], ["O", 0.6506, 0.813, 0.8228], ["N", 0.333, 0.1073, 0.873], ["O", 0.4882, 0.2406, 0.8176], ["Si", 0.628, 0.2199, 0.82], ["Ga", 0.547, 0.5054, 0.6765], ["Si", 0.9937, 0.659, 0.9497], ["O", 0.3104, 0.8761, 0.7007], ["N", 0.17, 0.2968, 0.9599], ["Ga", 0.4496, 0.0923, 0.9404], ["O", 0.1807, 0.3336, 0.6315], ["Ga", 0.3159, 0.5009, 0.654], ["O", 0.1271, 0.3288, 0.7254], ["Si", 0.9111, 0.3193, 0.653], ["O", 0.7135, 0.684, 0.8639], ["N", 0.8633, 0.1831, 0.9623], ["Si", 0.7614, 0.8614, 0.7608], ["Si", 0.3137, 0.9451, 0.8828], ["O", 0.4645, 0.4639, 0.9638], ["O", 0.3689, 0.3144, 0.9141], ["O", 0.5413, 0.8977, 0.6818], ["Si", 0.4549, 0.2609, 0.8917], ["O", 0.5524, 0.3976, 0.8701], ["N", 0.8505, 0.6897, 0.9596], ["Si", 0.8079, 0.7537, 0.7021], ["O", 0.8421, 0.9743, 0.8644], ["O", 0.2132, 0.5929, 0.7052], ["Ga", 0.8153, 0.3162, 0.9445], ["O", 0.952, 0.835, 0.6811], ["O", 0.5164, 0.0072, 0.9656], ["Si", 0.0018, 0.1686, 0.9477], ["O", 0.9831, 0.1344, 0.9133], ["N", 0.8574, 0.3558, 0.9046], ["O", 0.381, 0.6297, 0.793], ["N", 0.5659, 0.2124, 0.9091], ["N", 0.4828, 0.1195, 0.6785], ["O", 0.2489, 0.725, 0.764], ["N", 0.1455, 0.8038, 0.9636], ["Si", 0.8942, 0.386, 0.7817], ["O", 0.6549, 0.857, 0.6324], ["O", 0.4307, 0.5573, 0.8758], ["O", 0.6465, 0.6999, 0.7736]]}, "definitions": "The barrier for holes is the channel's valence edge less the insulator's, and that for electrons is the insulator's conduction edge less the channel's. By our own rule, the glass's valence edge passes over one filled level for every 20 anions, which in oxides usually puts it 0.2 to 0.7 eV under the highest, and with nitrogen can put it further. Its conduction edge passes over up to as many empty levels that are spread over fewer than ten atoms.", "run_times": ["r²SCAN and HSE06 on the channel's crystal (8 atoms): 8 s on 16 vCPUs (Intel Xeon).", "melt, quench and vibrations of the glass with PET-MAD, 6 runs (120 atoms): 1,147 to 1,505 s each on 4 vCPUs (Intel Xeon).", "r²SCAN relaxation of the glass in the DFT code, 6 runs (120 atoms): 167 to 395 s each on 16 vCPUs (AMD EPYC).", "levels of the glass in the DFT code, once with HSE06 and twice with dielectric-dependent PBE0, 6 runs (120 atoms): 233 to 493 s each on 16 vCPUs (AMD EPYC, Intel Xeon).", "melt and quench of the insulator on the channel with PET-MAD, 10 runs (288 atoms): 742 to 2,166 s each on 16 vCPUs (AMD EPYC, Intel Xeon).", "r²SCAN relaxation of the stack in the DFT code, 10 runs (384 atoms): 125 to 421 s each on 16 vCPUs (AMD EPYC, Intel Xeon)."]}